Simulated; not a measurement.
{"series": "Ions by the loss of NCMe from MBr3(NCMe), in the gas", "what_changes": "the central atom, M", "about": "These values are gathered from the members' own records, and the series may have further members that aren't given here. A pair of members is compared in the methods that have both. The methods disagree on it if two put it in opposite orders, each by more than any stated margin, and it's otherwise too close to tell if one is within that margin. Signs are counted likewise. A percentage is null where the mean size is within the margin. Agreement between methods doesn't show that they're right.", "quantities": [{"quantity": "the threshold at 0 K of dissociative ionisation, in eV", "methods_and_checks": ["A threshold is the least energy that an electron has to bring for the parts at rest, with no barrier or resonance calculated, and a negative one means that the step gives out energy. Single points in PySCF, in a triple-zeta basis with diffuse functions (quadruple zeta for CCSD(T)), on ωB97X-D3(BJ) structures, with a shared spin–orbit shift and, unless the value is vertical, zero-point energy. A member may never have been made. Each ion has the lowest form that any start reached. Other isomers weren't searched for, and may lie lower. The check that follows covers only the members that are marked as within it. On 16 measured thresholds of dissociative ionisation (of halomethanes, three hydrides and three carbonyls), ωB97M-V is off by a mean of 0.25 eV (2.1%), which passes the limit of 3% that was set beforehand, as do its trends."], "members": [{"member": "e⁻ + BBr3(NCMe) → BBr3⁺ + MeCN + 2 e⁻", "ωB97M-V": 10.83, "PBE0-D3(BJ)": 10.75, "r²SCAN-D4": 10.63, "B2GP-PLYP-D3(BJ)": 10.81, "CCSD(T)": 10.91}, {"member": "e⁻ + AlBr3(NCMe) → AlBr3⁺ + MeCN + 2 e⁻", "ωB97M-V": 11.61, "PBE0-D3(BJ)": 11.48, "r²SCAN-D4": 11.46, "B2GP-PLYP-D3(BJ)": 11.63, "CCSD(T)": 11.73}, {"member": "e⁻ + GaBr3(NCMe) → GaBr3⁺ + MeCN + 2 e⁻", "ωB97M-V": 11.2, "PBE0-D3(BJ)": 11.04, "r²SCAN-D4": 11.04, "B2GP-PLYP-D3(BJ)": 11.23, "CCSD(T)": 11.31}, {"member": "e⁻ + InBr3(NCMe) → InBr3⁺ + MeCN + 2 e⁻", "ωB97M-V": 11.04, "PBE0-D3(BJ)": 10.85, "r²SCAN-D4": 10.87, "B2GP-PLYP-D3(BJ)": 11.04, "CCSD(T)": 11.14}], "agreement": {"margin": 0.05, "all methods": {"on_each_member's_sign": {"agree": 4, "disagree": 0}, "on_each_pair's_order": {"agree": 6, "disagree": 0}}, "PBE0-D3(BJ) against ωB97M-V": {"on_each_member's_sign": {"agree": 4, "disagree": 0}, "on_each_pair's_order": {"agree": 6, "disagree": 0}, "mean_difference": -0.14, "mean_absolute_difference_as_percent_of_the_mean_size": 1.3, "mean_absolute_difference_in_changes_between_members_as_percent_of_their_mean_size": 14.4}, "r²SCAN-D4 against ωB97M-V": {"on_each_member's_sign": {"agree": 4, "disagree": 0}, "on_each_pair's_order": {"agree": 6, "disagree": 0}, "mean_difference": -0.17, "mean_absolute_difference_as_percent_of_the_mean_size": 1.5, "mean_absolute_difference_in_changes_between_members_as_percent_of_their_mean_size": 6.4}, "B2GP-PLYP-D3(BJ) against ωB97M-V": {"on_each_member's_sign": {"agree": 4, "disagree": 0}, "on_each_pair's_order": {"agree": 6, "disagree": 0}, "mean_difference": 0.0075, "mean_absolute_difference_as_percent_of_the_mean_size": 0.2, "mean_absolute_difference_in_changes_between_members_as_percent_of_their_mean_size": 6.8}, "CCSD(T) against ωB97M-V": {"on_each_member's_sign": {"agree": 4, "disagree": 0}, "on_each_pair's_order": {"agree": 6, "disagree": 0}, "mean_difference": 0.103, "mean_absolute_difference_as_percent_of_the_mean_size": 0.9, "mean_absolute_difference_in_changes_between_members_as_percent_of_their_mean_size": 5.2}}}, {"quantity": "the threshold at 0 K of dissociative attachment, with the electron on what remains, in eV", "methods_and_checks": ["A threshold is the least energy that an electron has to bring for the parts at rest, with no barrier or resonance calculated, and a negative one means that the step gives out energy. Single points in PySCF, in a triple-zeta basis with diffuse functions (quadruple zeta for CCSD(T)), on ωB97X-D3(BJ) structures, with a shared spin–orbit shift and, unless the value is vertical, zero-point energy. A member may never have been made. Each ion has the lowest form that any start reached. Other isomers weren't searched for, and may lie lower. Thresholds of attachment aren't checked against measurements."], "members": [{"member": "e⁻ + BBr3(NCMe) → BBr3⁻ + MeCN", "ωB97M-V": -0.33, "PBE0-D3(BJ)": -0.41, "r²SCAN-D4": -0.54, "B2GP-PLYP-D3(BJ)": -0.37, "CCSD(T)": -0.46}, {"member": "e⁻ + AlBr3(NCMe) → AlBr3⁻ + MeCN", "ωB97M-V": -0.26, "PBE0-D3(BJ)": -0.41, "r²SCAN-D4": -0.42, "B2GP-PLYP-D3(BJ)": -0.28, "CCSD(T)": -0.34}, {"member": "e⁻ + GaBr3(NCMe) → GaBr3⁻ + MeCN", "ωB97M-V": -1.21, "PBE0-D3(BJ)": -1.23, "r²SCAN-D4": -1.28, "B2GP-PLYP-D3(BJ)": -1.1, "CCSD(T)": -1.14}, {"member": "e⁻ + InBr3(NCMe) → InBr3⁻ + MeCN", "ωB97M-V": -1.57, "PBE0-D3(BJ)": -1.62, "r²SCAN-D4": -1.67, "B2GP-PLYP-D3(BJ)": -1.52, "CCSD(T)": -1.56}], "agreement": {"margin": 0.05, "all methods": {"on_each_member's_sign": {"agree": 4, "disagree": 0}, "on_each_pair's_order": {"agree": 5, "disagree": 0, "too_close_to_tell": 1}}, "PBE0-D3(BJ) against ωB97M-V": {"on_each_member's_sign": {"agree": 4, "disagree": 0}, "on_each_pair's_order": {"agree": 5, "disagree": 0, "too_close_to_tell": 1}, "mean_difference": -0.075, "mean_absolute_difference_as_percent_of_the_mean_size": 8.9, "mean_absolute_difference_in_changes_between_members_as_percent_of_their_mean_size": 8.7}, "r²SCAN-D4 against ωB97M-V": {"on_each_member's_sign": {"agree": 4, "disagree": 0}, "on_each_pair's_order": {"agree": 6, "disagree": 0}, "mean_difference": -0.135, "mean_absolute_difference_as_percent_of_the_mean_size": 16.0, "mean_absolute_difference_in_changes_between_members_as_percent_of_their_mean_size": 10.0}, "B2GP-PLYP-D3(BJ) against ωB97M-V": {"on_each_member's_sign": {"agree": 4, "disagree": 0}, "on_each_pair's_order": {"agree": 6, "disagree": 0}, "mean_difference": 0.025, "mean_absolute_difference_as_percent_of_the_mean_size": 6.5, "mean_absolute_difference_in_changes_between_members_as_percent_of_their_mean_size": 10.8}, "CCSD(T) against ωB97M-V": {"on_each_member's_sign": {"agree": 4, "disagree": 0}, "on_each_pair's_order": {"agree": 6, "disagree": 0}, "mean_difference": -0.0325, "mean_absolute_difference_as_percent_of_the_mean_size": 8.6, "mean_absolute_difference_in_changes_between_members_as_percent_of_their_mean_size": 14.3}}}]}